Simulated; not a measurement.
{"formula": "CaAlAs", "space_group": "Pnma", "property": "plasma frequency and Fermi velocity", "method": {"name": "r²SCAN", "program": "The DFT code and BoltzTraP2 26.3.1", "known_error": "In our tests on 28 metals, its plasma frequencies missed the measured ones by 13% in the median and were mostly too high, most of all in the magnets Fe and FeSn, at 1.7 and 2.6 times the measured."}, "notes": ["BoltzTraP2 interpolated the bands from 16646 irreducible k-points. The sums over the Fermi surface are at 300 K, without spin–orbit coupling. The plasma frequency is Drude's, unscreened. All electrons are taken to have one mean free path λ, which isn't calculated. Correlations that make electrons heavier are left out."], "caution": "Some of these results are doubtful; see the notes after them.", "values": {"plasma_frequency_eV": 0.93, "rms_fermi_velocity_1e5_m_per_s": 3.52, "resistivity_times_mean_free_path_1e-16_ohm_m2": 217, "lowest_plasma_frequency_eV": 0.8, "highest_plasma_frequency_eV": 1.12, "resistivity_times_mean_free_path_along_best_axis_1e-16_ohm_m2": 155, "resistivity_times_mean_free_path_along_worst_axis_1e-16_ohm_m2": 285}, "structure": {"cell": {"a": 7.236, "b": 4.535, "c": 8.674}, "sites": [["Ca", "4c", 0.1296, 0.25, 0.1684], ["Al", "4c", 0.49, 0.25, 0.9235], ["As", "4c", 0.158, 0.25, 0.8268]], "relaxed_in": "r²SCAN", "starting_structure": "a calculated one from the Alexandria database"}, "ground_state": {"method": "r²SCAN", "program": "dft", "energy_above_hull_meV_per_atom": 84, "magnetic_order": "none"}, "notes_on_the_results": {"notes": ["The plasma frequency is 1.12 eV along b, 0.84 along a and 0.80 along c, with a root mean square of 0.93. On their own k-mesh, these sums have 0.064 states per eV and atom at the Fermi level.", "The resistivity times λ is 155 × 10⁻¹⁶ Ω m² along b, 260 along a and 285 along c, with a harmonic mean of 217.", "In this method it has few carriers, whose number rests on a slight overlap of the bands, so these figures are only rough.", "The remaining notes are on the crystal's structure and ground state.", "The ground state's bands, in r²SCAN, touch or overlap only slightly, and that functional can close a real gap."]}, "run_times": {"this_property": ["r²SCAN single point with band energies, 22 runs (12 atoms, 168 k-points): from 8 s (bands at 320 k-points) to 84 s (bands at 2,031 k-points) on 16 vCPUs, summing to 14 min.", "BoltzTraP2, band interpolation and Boltzmann transport, 5 runs (12 atoms, 4 bands): from 2 s (60 irreducible k-points) to 22 s (2,208 irreducible k-points) on 4 vCPUs (AMD EPYC), summing to 32 s.", "BoltzTraP2, band interpolation and Boltzmann transport, 2 runs (12 atoms, 4 bands): 67 s (6,094 irreducible k-points) and 13 min (16,646 irreducible k-points) on 32 vCPUs (AMD EPYC).", "Together these used 11 vCPU-hours."]}}